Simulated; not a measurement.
{"formula": "Sr3Ag9Ga2", "space_group": "Immm", "property": "orbital make-up of the electronic states", "method": {"name": "r²SCAN, with Löwdin's projections of the states", "program": "our DFT code", "known_error": "In our tests on 61 crystals, our DFT code and VASP agreed within 0.05 eV on a centre and 1 point on a share nine times in ten, but another choice of orbitals often changes a share by 10 to 60% of itself, and typically moves a centre by 0.1 eV, or by 0.3 for an early metal's d and 0.7 for a metal's p."}, "notes": ["Our DFT code projects the states on free atoms' orbitals, made orthogonal by Löwdin's method, and our own script averages over energy, so counts and shares are approximate.", "A shell's centre is the mean energy of the middle 80% of its filled states, over all its element's atoms, and its marks are the means around their 10% and 90% points. Its count includes its share of the bonds, so a formally empty shell has one too.", "Energies are from the Fermi level, and states are counted down to −12 eV, or −17 for Ga 4s and Ga 4p. A shell may have gaps between its marks, so its centre is a mean and needn't be a level. Weight in a distant band can pull a mark far out, and the centre too.", "Densities of states are of both spins, and are converged to about 5%, except beside narrow peaks and in dips. Those at the Fermi level are averaged over about 0.1 eV, so beside a steep edge they take in its tail.", "The rest of the states lies in shells that aren't named, such as most elements' outer s, or in no orbital, as between the atoms. Most metals' empty p shells aren't projected on, so their neighbours' counts and shares take in part of that weight.", "The empty d shell of Sr is projected on for the shares, and not for the counts.", "The d shell of Sr is wide enough to take in part of the neighbours' states, so its weight at the Fermi level can be too high."], "values": {"filled_shells": {"Ag 4d": {"electrons_per_atom": 9.9, "centre_eV": -4.92, "lower_mark_eV": -5.8, "upper_mark_eV": -3.9}, "Ga 4s": {"electrons_per_atom": 1.6, "centre_eV": -6.09, "lower_mark_eV": -8.0, "upper_mark_eV": -1.4}, "Ga 4p": {"electrons_per_atom": 2.7, "centre_eV": -2.53, "lower_mark_eV": -5.7, "upper_mark_eV": -0.3}}, "states_at_the_fermi_level_per_eV_per_atom": 0.4, "mean_states_per_eV_per_atom_in_ranges_from_the_fermi_level": {"−1.5 to 0 eV": 0.35, "−0.3 to 0 eV": 0.43, "0 to 0.3 eV": 0.36, "0 to 1.5 eV": 0.41}, "shares_at_the_fermi_level_percent": {"Ga 4p": 32, "Sr 4d": 26, "Ag 4d": 7, "Ga 4s": 2, "the rest": 33}, "states_at_the_fermi_level_per_eV_per_atom_of_its_element": {"Sr 4d": 0.48, "Ag 4d": 0.043, "Ga 4s": 0.059, "Ga 4p": 0.9}}, "structure": {"cell": {"a": 4.668, "b": 10.12, "c": 13.288}, "sites": [["Sr", "2a", 0, 0, 0], ["Sr", "4i", 0, 0, 0.3101], ["Ag", "2d", 0.5, 0, 0.5], ["Ag", "8l", 0, 0.2788, 0.1202], ["Ag", "8l", 0, 0.3582, 0.3279], ["Ga", "4h", 0, 0.2201, 0.5]], "relaxed_in": "r²SCAN", "starting_structure": "a calculated one from the Alexandria database"}, "ground_state": {"method": "r²SCAN", "program": "our DFT code", "energy_above_hull_meV_per_atom": 74, "magnetic_order": "none"}, "notes_on_the_results": {"notes": ["Within 1.5 eV of the Fermi level the density of states, per eV and atom and averaged over about 0.1 eV, is highest (0.48) at +0.55 eV. Within 1.5 eV of the Fermi level it is lowest (0.26) at the lower end of that range."]}, "run_times": {"this_property": ["Our DFT code, r²SCAN single point with density of states, 2 runs (14 atoms, 9×9×9 k-mesh, 16×16×16 k-mesh for the density of states): 2.4 min each on 16 vCPUs (AMD EPYC).", "Of these, the runs added for the analysis of the shells (methods run: r²SCAN) used 38 vCPU-minutes.", "Of these, the runs added for the analysis of the Fermi level (methods run: r²SCAN) used 39 vCPU-minutes.", "A calculation may also rest on runs that weren't added for it."]}}